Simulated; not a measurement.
{"material": "amorphous SiO₂/largely crystalline HfO₂ with an oxide layer of 75% W and 25% Yb", "family": "dipole layers between amorphous silica and largely crystalline hafnia", "design": {"dopant": "W", "codopant": "Yb", "share": 25}, "added_cations_1e14_per_cm2": {"W": 5.44, "Yb": 1.81}, "method": "Learned potentials made this structure. NEP89 quenched the two films, and PET-MAD relaxed them, and then, with every mass set to 25 u, melted the middle of the stack at 5000 K, held it at 3200 K for 4.5 ps, cooled it to 1400 K in 9 ps and then to 100 K, and relaxed it. r²SCAN in VASP at 420 eV (PAW, Γ point, dipole correction) then relaxed it for up to 12 steps, towards 0.12 eV/Å. Atoms tagged 0 stayed where the potentials put them, and those tagged 2 moved as one body. A threshold shift is the vacuum step of a blank, which is the same stack with a layer of HfO₂, less this stack's. The learned potential is poor for open 4f shells, so it melted Lu in place of Yb, and only the DFT relaxation tells the two apart. There Yb is trivalent, with its 4f electrons held in the core, so their levels are left out of the gap. Our DFT code has no PAW file of Eu, Gd or Yb with 4f in the core, so VASP calculated these cells. The undoped ones are our DFT code's.", "check_against_measurements": "This method missed its check: for six elements, differences between mean shifts were 0.32 V off, where 0.25 was allowed and predicting no change gives 0.44. That supports a large change's direction, and not its size. The other quantities are unchecked. No measured shift was compared for W. No measured shift was compared for Yb.", "limits": "There is no silicon channel, gate metal or fixed charge, and the layer was put at the interface by hand. The potentials have no explicit long-range electrostatics. PET-MAD's energies favour large dipoles more than r²SCAN's do, so it probably exaggerates differences between layers. The slab's free faces can set its gap. The melt's height is fixed by an assumed volume for each oxide, which the added thickness mostly repeats.", "note": "This is one small glass. Its step scatters from glass to glass by 0.6 to 1.2 V, depending on the layer, so only the mean of many is a prediction. A state's shares are of its weight inside VASP's PAW spheres, and another division would give other shares.", "zero_of_the_shifts": "The blank only adds HfO₂ to HfO₂, which should shift nothing, yet its vacuum step lies 0.26 ± 0.05 V from that of the stack with no layer, for an unknown cause. So the zero of these shifts is unsure by about that much, and those from the blank were mostly more negative than the measured ones. This layer's mean shift is negative from the blank and positive from the stack with no layer, so the calculation doesn't show which way it moves a threshold.", "threshold_shift_of_all_cells_V": {"mean": -0.183, "standard_error": 0.09, "cells": 126, "mean_from_the_stack_with_no_layer": 0.083}, "r2SCAN": {"vacuum_step_hafnia_less_silica_eV": -0.808, "slab_gap_eV": 2.976, "highest_filled_state_shares": {"O": 0.93, "Si": 0.0, "Hf": 0.06, "W": 0.01, "Yb": 0.0}, "lowest_empty_state_shares": {"O": 0.21, "Si": 0.0, "Hf": 0.08, "W": 0.7, "Yb": 0.0}, "threshold_shift_V": -0.421, "largest_force_left_eV_per_angstrom": 0.164, "dopants": {"W": {"effective_coordination_number": 4.74, "oxygen_bond_angstrom": 1.859, "share_of_its_oxygens_on_Si": 0.03, "share_of_its_oxygens_on_Hf": 0.69}, "Yb": {"effective_coordination_number": 6.14, "oxygen_bond_angstrom": 2.247, "share_of_its_oxygens_on_Si": 0.0, "share_of_its_oxygens_on_Hf": 0.67}}, "Si_O_Si_bridges": 47, "oxygens_on_one_Si": 2, "O_O_bonds": 0}, "structure_from_the_learned_potentials": {"cell_angstrom": [10.5, 10.5, 30.0], "elements": "O Si O O Si Si O O O O O Si O Si O Si O O Si O O O O Si Si O Si O Si O Si O O O Si Si O O Si O O O Si O Si O Si Si Si O O O Si Si O O O Si O O O O O O O Si O O O O O O O O O Hf Hf O O O O O O O O Hf O O O O O O O Hf O O O O O O Hf Hf O O O O Hf O Hf Hf O O O Hf Hf O O O O Hf O O O Hf O Hf O O O Hf Hf Hf O Hf O Hf O Hf Hf Hf Hf O O Hf O O O O W O W O Yb O O O O O O O O W O O O W O W W O O O Yb", "tags": "10000011001001100010110110111100101010111001000100110000111000100000101021221112222212211222121221111221111112211112122111212222222222111122111111111111111111111111111111111", "positions_angstrom": [[8.364, 9.469, 9.47], [5.124, 1.172, 6.07], [5.323, 3.706, 8.408], [8.865, 1.651, 5.773], [7.66, 2.62, 6.292], [10.136, 1.412, 6.743], [7.643, 1.111, 12.128], [3.536, 0.898, 10.044], [8.237, 4.099, 6.039], [4.528, 6.225, 8.414], [0.23, 8.432, 12.062], [8.641, 9.618, 7.9], [7.549, 8.554, 5.048], [3.314, 0.994, 12.795], [2.994, 2.425, 11.958], [0.167, 6.698, 8.434], [8.772, 8.165, 7.198], [3.753, 8.69, 8.875], [2.872, 10.064, 9.275], [9.89, 0.076, 7.621], [10.335, 4.175, 10.207], [4.924, 0.838, 12.546], [0.75, 8.021, 7.638], [9.722, 7.313, 11.414], [0.943, 9.839, 11.648], [2.434, 0.303, 7.933], [7.265, 8.68, 10.379], [8.18, 7.853, 11.418], [2.834, 2.406, 10.288], [3.274, 3.854, 9.669], [5.025, 7.752, 8.458], [9.002, 6.321, 5.229], [6.07, 1.79, 10.166], [10.246, 2.674, 7.771], [9.127, 1.598, 11.673], [6.013, 2.256, 8.605], [10.324, 0.503, 11.975], [3.163, 4.462, 7.01], [10.379, 2.751, 9.406], [1.115, 4.212, 12.706], [6.242, 9.734, 11.046], [3.552, 1.296, 5.689], [1.809, 5.321, 6.708], [1.655, 5.977, 17.339], [9.44, 5.14, 6.258], [1.423, 5.681, 8.261], [2.34, 0.419, 6.324], [10.26, 4.347, 11.867], [8.935, 7.883, 5.589], [7.305, 10.165, 7.175], [1.551, 9.646, 10.136], [9.347, 3.064, 12.346], [4.047, 4.688, 8.402], [1.264, 8.144, 6.088], [5.156, 1.198, 7.708], [0.493, 4.634, 5.988], [6.277, 7.762, 9.486], [6.184, 0.791, 11.472], [9.217, 1.819, 10.056], [9.471, 5.82, 7.735], [0.996, 1.225, 5.918], [10.416, 8.448, 5.185], [9.694, 5.855, 12.109], [2.024, 6.709, 5.842], [6.22, 2.295, 5.58], [6.49, 9.203, 6.127], [7.465, 2.416, 7.896], [5.609, 8.139, 6.982], [10.244, 7.136, 9.892], [2.268, 9.375, 5.801], [1.315, 2.128, 9.839], [5.518, 10.246, 5.392], [4.443, 5.055, 24.902], [2.981, 5.017, 20.809], [6.928, 10.304, 23.134], [8.402, 3.304, 24.521], [1.51, 5.366, 19.451], [2.982, 1.772, 20.623], [8.364, 8.408, 20.943], [1.678, 3.301, 23.136], [4.445, 8.553, 24.899], [6.925, 3.305, 23.139], [9.65, 3.313, 22.934], [4.446, 1.554, 24.899], [3.762, 7.172, 15.835], [5.813, 5.055, 23.429], [4.403, 10.306, 22.942], [2.627, 10.211, 19.44], [7.365, 2.589, 18.967], [1.678, 6.801, 23.138], [2.003, 1.549, 24.949], [9.698, 1.556, 24.888], [0.37, 1.494, 21.167], [0.564, 5.052, 23.421], [5.618, 10.342, 19.237], [7.257, 8.556, 24.95], [2.002, 5.049, 24.951], [3.014, 8.6, 21.133], [2.746, 1.497, 14.274], [5.394, 1.59, 21.347], [9.068, 9.59, 17.514], [0.567, 8.55, 23.418], [4.399, 6.806, 22.943], [5.497, 5.088, 21.284], [5.528, 8.632, 21.25], [8.328, 1.486, 21.236], [6.832, 8.456, 19.484], [0.304, 7.122, 19.642], [9.226, 6.466, 20.805], [0.568, 1.55, 23.418], [7.258, 1.553, 24.949], [10.467, 10.152, 16.085], [5.504, 6.907, 19.315], [1.412, 1.437, 19.395], [4.224, 3.338, 20.888], [2.003, 8.552, 24.949], [2.731, 7.049, 19.41], [6.927, 6.804, 23.139], [1.68, 10.302, 23.132], [0.48, 3.457, 16.95], [4.816, 5.125, 17.001], [2.091, 1.263, 17.271], [9.696, 5.057, 24.895], [9.275, 3.027, 20.64], [9.698, 8.553, 24.89], [8.404, 6.802, 24.522], [4.398, 3.31, 22.944], [9.65, 6.805, 22.933], [7.256, 5.054, 24.952], [3.148, 3.3, 24.528], [8.404, 10.303, 24.519], [5.815, 1.554, 23.427], [9.653, 10.305, 22.933], [3.15, 10.3, 24.525], [0.529, 8.904, 21.296], [2.598, 3.775, 13.936], [0.317, 2.092, 15.467], [4.232, 6.8, 20.852], [3.15, 6.8, 24.528], [5.816, 8.555, 23.427], [4.287, 10.452, 20.817], [8.153, 4.716, 20.693], [0.252, 4.955, 21.133], [9.354, 10.286, 20.881], [1.976, 3.494, 18.573], [3.417, 5.553, 13.809], [10.185, 2.361, 18.761], [5.412, 1.598, 17.213], [9.053, 5.893, 17.311], [7.452, 5.201, 17.135], [4.726, 5.545, 15.2], [6.232, 6.046, 14.6], [3.921, 3.218, 17.149], [1.576, 8.586, 17.792], [9.858, 4.882, 16.02], [0.11, 10.047, 19.151], [2.406, 9.572, 15.475], [10.034, 4.874, 18.534], [0.982, 7.303, 15.046], [2.147, 3.836, 15.879], [8.025, 0.789, 16.918], [1.641, 8.612, 19.78], [4.54, 3.649, 14.938], [8.134, 6.707, 19.078], [9.454, 7.601, 16.903], [1.462, 0.568, 15.728], [4.875, 3.552, 19.068], [2.046, 7.472, 16.361], [6.787, 1.094, 18.21], [2.323, 10.253, 12.455], [8.107, 10.323, 19.25], [7.261, 8.782, 17.563], [6.5, 4.975, 19.143]]}, "structure_after_r2SCAN": {"cell_angstrom": [10.5, 10.5, 30.0], "elements": "O Si O O Si Si O O O O O Si O Si O Si O O Si O O O O Si Si O Si O Si O Si O O O Si Si O O Si O O O Si O Si O Si Si Si O O O Si Si O O O Si O O O O O O O Si O O O O O O O O O Hf Hf O O O O O O O O Hf O O O O O O O Hf O O O O O O Hf Hf O O O O Hf O Hf Hf O O O Hf Hf O O O O Hf O O O Hf O Hf O O O Hf Hf Hf O Hf O Hf O Hf Hf Hf Hf O O Hf O O O O W O W O Yb O O O O O O O O W O O O W O W W O O O Yb", "tags": "10000011001001100010110110111100101010111001000100110000111000100000101021221112222212211222121221111221111112211112122111212222222222111122111111111111111111111111111111111", "positions_angstrom": [[8.388, 9.455, 9.468], [5.124, 1.172, 6.07], [5.323, 3.706, 8.408], [8.865, 1.651, 5.773], [7.66, 2.62, 6.292], [10.136, 1.412, 6.743], [7.717, 1.183, 12.148], [3.555, 0.894, 10.013], [8.237, 4.099, 6.039], [4.528, 6.225, 8.414], [0.252, 8.472, 12.052], [8.641, 9.618, 7.9], [7.549, 8.554, 5.048], [3.438, 1.061, 12.665], [3.142, 2.489, 11.826], [0.167, 6.698, 8.434], [8.772, 8.165, 7.198], [3.753, 8.69, 8.875], [2.881, 10.054, 9.264], [9.89, 0.076, 7.621], [10.334, 4.212, 10.155], [5.028, 0.869, 12.5], [0.75, 8.021, 7.638], [9.76, 7.333, 11.422], [0.978, 9.871, 11.654], [2.434, 0.303, 7.933], [7.294, 8.666, 10.382], [8.204, 7.827, 11.409], [2.849, 2.409, 10.202], [3.252, 3.874, 9.622], [5.025, 7.752, 8.458], [9.002, 6.321, 5.229], [6.113, 1.795, 10.155], [10.246, 2.674, 7.771], [9.203, 1.649, 11.696], [6.013, 2.256, 8.605], [10.375, 0.536, 11.972], [3.163, 4.462, 7.01], [10.382, 2.772, 9.396], [1.31, 4.302, 12.47], [6.331, 9.762, 11.054], [3.552, 1.296, 5.689], [1.809, 5.321, 6.708], [2.208, 6.318, 16.907], [9.44, 5.14, 6.258], [1.423, 5.681, 8.261], [2.34, 0.419, 6.324], [10.362, 4.397, 11.814], [8.935, 7.883, 5.589], [7.305, 10.165, 7.175], [1.581, 9.649, 10.148], [9.504, 3.103, 12.357], [4.047, 4.688, 8.402], [1.264, 8.144, 6.088], [5.156, 1.198, 7.708], [0.493, 4.634, 5.988], [6.272, 7.783, 9.491], [6.292, 0.817, 11.463], [9.236, 1.848, 10.074], [9.471, 5.82, 7.735], [0.996, 1.225, 5.918], [10.416, 8.448, 5.185], [9.771, 5.879, 12.122], [2.024, 6.709, 5.842], [6.22, 2.295, 5.58], [6.49, 9.203, 6.127], [7.465, 2.416, 7.896], [5.609, 8.139, 6.982], [10.263, 7.147, 9.892], [2.268, 9.375, 5.801], [1.322, 2.137, 9.815], [5.518, 10.246, 5.392], [4.928, 5.386, 24.433], [3.466, 5.341, 20.364], [7.412, 10.635, 22.666], [8.887, 3.636, 24.053], [2.0, 5.701, 19.015], [3.457, 2.124, 20.198], [8.832, 8.73, 20.475], [2.162, 3.632, 22.667], [4.93, 8.884, 24.43], [7.409, 3.636, 22.67], [10.134, 3.644, 22.465], [4.93, 1.885, 24.43], [4.244, 7.457, 15.256], [6.297, 5.386, 22.96], [4.887, 10.637, 22.473], [3.085, 10.562, 19.048], [7.708, 2.87, 18.453], [2.162, 7.132, 22.669], [2.488, 1.88, 24.48], [10.182, 1.888, 24.419], [0.839, 1.821, 20.77], [1.048, 5.383, 22.952], [6.034, 10.63, 18.799], [7.742, 8.887, 24.481], [2.487, 5.38, 24.482], [3.502, 8.918, 20.706], [2.998, 1.714, 14.104], [5.864, 1.916, 20.885], [9.471, 9.904, 17.075], [1.052, 8.881, 22.95], [4.883, 7.138, 22.475], [5.986, 5.4, 20.822], [6.009, 8.952, 20.801], [8.799, 1.832, 20.765], [7.271, 8.774, 19.054], [0.782, 7.428, 19.219], [9.707, 6.803, 20.339], [1.052, 1.882, 22.949], [7.742, 1.884, 24.48], [10.842, 10.316, 15.617], [5.981, 7.208, 18.871], [1.872, 1.785, 19.021], [4.718, 3.667, 20.433], [2.488, 8.884, 24.481], [3.215, 7.375, 18.982], [7.411, 7.135, 22.671], [2.164, 10.633, 22.664], [0.875, 3.78, 16.616], [5.277, 5.396, 16.433], [2.486, 1.538, 16.975], [10.18, 5.388, 24.426], [9.785, 3.385, 20.289], [10.182, 8.884, 24.421], [8.888, 7.134, 24.054], [4.882, 3.641, 22.475], [10.135, 7.136, 22.465], [7.74, 5.385, 24.483], [3.633, 3.631, 24.059], [8.888, 10.634, 24.051], [6.299, 1.885, 22.959], [10.138, 10.636, 22.465], [3.634, 10.632, 24.056], [0.977, 9.236, 20.849], [2.917, 4.001, 13.575], [0.646, 2.314, 15.261], [4.708, 7.115, 20.4], [3.634, 7.131, 24.059], [6.3, 8.886, 22.958], [4.747, 10.786, 20.378], [8.648, 5.048, 20.208], [0.73, 5.282, 20.694], [9.792, 10.626, 20.425], [2.429, 3.827, 18.152], [3.718, 5.763, 13.308], [10.638, 2.747, 18.424], [5.785, 1.865, 16.729], [9.488, 6.237, 16.839], [7.884, 5.525, 16.671], [5.109, 5.796, 14.644], [6.61, 6.246, 13.952], [4.35, 3.52, 16.699], [2.007, 8.883, 17.405], [10.323, 5.185, 15.585], [0.546, 10.417, 18.713], [2.889, 9.84, 15.244], [10.528, 5.254, 18.074], [1.446, 7.604, 14.621], [2.513, 4.095, 15.493], [8.488, 1.089, 16.445], [2.113, 8.944, 19.348], [4.864, 3.869, 14.435], [8.62, 7.044, 18.606], [9.834, 7.948, 16.399], [1.827, 0.815, 15.457], [5.298, 3.916, 18.592], [2.551, 7.824, 15.906], [7.189, 1.354, 17.711], [2.355, 10.368, 12.438], [8.528, 10.647, 18.816], [7.645, 9.155, 17.133], [6.976, 5.275, 18.692]]}, "run_times": ["melt and quench of 2 cells with the learned potential PET-MAD, 64 runs (173 atoms): 2,274 to 6,916 s each on 4 vCPUs (AMD EPYC, Intel Xeon).", "r²SCAN relaxation in VASP, 128 runs (173 atoms): 1,358 to 14,206 s each on 16 vCPUs (AMD EPYC, Intel Xeon).", "HSE06 single point in VASP, 4 runs (173 atoms): 2,264 to 3,886 s each on 16 vCPUs (AMD EPYC, Intel Xeon)."]}